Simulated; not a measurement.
{"formula": "Sc2Ge", "space_group": "Pnma", "property": "magnetic ground state among collinear orders", "method": {"name": "r²SCAN", "program": "dft", "known_error": "On metals with no moment on V to Ni or in an f shell in our tests, it told rightly whether a magnet has a net moment or is an antiferromagnet in 4 of 7, gave moments to 7 of 18 that have no magnetic order, and made weak magnets' moments several times too large. Its competing phases and elements may have used any of our builds. Put on one zero, their energies agreed within 0.13 meV per atom in nine of ten, but about one magnetic run in fifty ended in another state."}, "values": {"magnetic_order": "none", "kind_of_order_is_decided_in_this_method": true, "net_moment_μB_per_formula_unit": 0.0}, "structure": {"cell": {"a": 6.173, "b": 4.231, "c": 9.273}, "sites": [["Sc", "4c", 0.0621, 0.25, 0.2081], ["Sc", "4c", 0.1677, 0.25, 0.5444], ["Ge", "4c", 0.2157, 0.25, 0.8631]], "relaxed_in": "r²SCAN", "starting_structure": "a calculated one from the Open Quantum Materials Database"}, "ground_state": {"method": "r²SCAN", "program": "dft", "energy_above_hull_meV_per_atom": 81}, "notes_on_the_results": {"notes": ["No lower state came from starting with parallel or opposed spins. The first, coarse run had moments, which died in the relaxation."]}}